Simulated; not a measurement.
{"formula": "FeNiIr6", "space_group": "P4/mmm", "property": "electric field gradients and quadrupole couplings", "method": {"name": "r²SCAN", "program": "our DFT code", "known_error": "These runs use our DFT code's usual PAW data, as the ground state did."}, "notes": ["The gradients are for atoms at rest. Vzz is the tensor's principal value of largest size. A coupling is the size of eQVzz/h, for the isotope's tabulated quadrupole moment Q (Stone, IAEA, INDC(NDS)-0833, 2021). A site's number counts its element's sites in the structure's order.", "Spin–orbit coupling is left out, which can move the gradients at and beside Ir. In our tests it moved some heavy elements' by next to nothing, and Bi's in Bi₂Se₃ by over half.", "The remaining notes are on the crystal's structure and ground state.", "r²SCAN puts the magnetic metals Cr, Fe and Co too low in energy beside many of their compounds, so one that has been made can seem unstable, most of all where that element is among its competing phases.", "r²SCAN can give a metal moments that are too large, or that the real one lacks, and can choose the wrong order."], "caution": "Some of these results are doubtful; see the notes after them.", "values": {"sites": {"Fe": {"Vzz_1e21_V_per_m2": 0.87, "asymmetry": 0.82}, "Ni": {"Vzz_1e21_V_per_m2": 0.85, "asymmetry": 0.65, "isotope": "61Ni", "quadrupole_coupling_size_MHz": 3.32, "highest_NQR_line_MHz": 1.77}, "Ir1": {"Vzz_1e21_V_per_m2": -5.07, "asymmetry": 0.15, "Vzz_axis": "along c", "isotope": "191Ir", "quadrupole_coupling_size_MHz": 100, "highest_NQR_line_MHz": 50.2}, "Ir2": {"Vzz_1e21_V_per_m2": -5.91, "asymmetry": 0.04, "Vzz_axis": "along c", "isotope": "191Ir", "quadrupole_coupling_size_MHz": 117, "highest_NQR_line_MHz": 58.3}, "Ir3": {"Vzz_1e21_V_per_m2": -7.22, "asymmetry": 0.17, "Vzz_axis": "at right angles to c", "isotope": "191Ir", "quadrupole_coupling_size_MHz": 142, "highest_NQR_line_MHz": 71.5}}}, "structure": {"cell": {"a": 3.792, "c": 7.587}, "sites": [["Fe", "1a", 0, 0, 0], ["Ni", "1b", 0, 0, 0.5], ["Ir", "1c", 0.5, 0.5, 0], ["Ir", "1d", 0.5, 0.5, 0.5], ["Ir", "4i", 0, 0.5, 0.2509]], "relaxed_in": "r²SCAN", "starting_structure": "a calculated one from the Alexandria database"}, "ground_state": {"method": "r²SCAN", "program": "our DFT code", "energy_above_hull_meV_per_atom": 77, "magnetic_order": "ferrimagnetic"}, "notes_on_the_results": {"notes": ["At Ir2, a coarser mesh of k-points changes the gradient by 6%.", "By Löwdin's projections in our DFT code, Ir1's d orbitals hold 7.95 electrons, and dxy + dx²−y² − (dxz + dyz)/2 − dz² is +0.11, with z along the axis of Vzz; Ir2's d orbitals hold 7.94 electrons, and dxy + dx²−y² − (dxz + dyz)/2 − dz² is +0.09, with z along the axis of Vzz; Ir3's d orbitals hold 7.93 electrons, and dxy + dx²−y² − (dxz + dyz)/2 − dz² is +0.08, with z along the axis of Vzz. These counts move charge from anions to cations, so they compare only between sites with like neighbours, and to about 0.03 electron. A positive imbalance makes Vzz more positive, but uneven p orbitals, which aren't counted, often outweigh it.", "The gradient at Ir1, Ir2 and Ir3 is less sure than the known error says.", "The gradient at Ni is less sure than the known error says. In our repeats of gradients over 0.3 × 10²¹ V/m² that passed our other checks, our DFT code's and VASP's sizes differed by over a quarter at 17 of 48 sites of Ni, against 4% of the sites of most other elements.", "At Fe and Ni, a coarser mesh of k-points may change the gradient by up to a quarter, or by 0.04 × 10²¹ V/m² where it is small.", "The gradients are those of the magnetic state, whose order, uneven filling of the orbitals or slight distortion can give a site a gradient or an asymmetry that the structure's symmetry forbids. Where it makes a site's atoms differ, the largest is given. Vzz runs from −7.22 to −4.60 at Ir3 and from −0.53 to +0.87 at Fe. An NQR line leaves out the hyperfine field of that order, which would split it.", "Where the asymmetry is near 1, Vzz's sign and axis say little.", "The remaining notes are on the crystal's structure and ground state.", "In its magnetic order, a distortion shifts atoms by up to 0.02 Å, which is averaged out in the structure that is given."]}, "run_times": {"this_property": ["Our DFT code, r²SCAN single point with electric field gradients (16 atoms, 864 k-points, spin-polarised): 3.6 min on 16 vCPUs (Intel Xeon).", "Our DFT code, r²SCAN single point with electric field gradients on a coarser k-mesh as a check (16 atoms, 400 k-points, spin-polarised): 64 s on 16 vCPUs (Intel Xeon).", "Our DFT code, r²SCAN single point (16 atoms, 400 k-points, spin-polarised): 1.7 min on 16 vCPUs (Intel Xeon).", "Together these used 1.7 vCPU-hours."]}}